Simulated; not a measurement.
{"property": "adsorption energy", "adsorbate": "AlHMe2", "adsorbate_name": "hydridodimethylaluminium", "adsorbate_formula": "C2H7Al", "surface": "bare TiN(100)", "series": ["Adsorption of compounds of Al on bare TiN(100), changing the ligands", "Adsorption of AlHMe2 on the metals, nitrides and oxides that meet in selective deposition, changing the surface"], "definition": "The energy of the slab with one adsorbate, less those of the relaxed clean slab and the free adsorbate, so that a negative one means binding. It has no zero-point, thermal or spin–orbit term.", "method": "Plane-wave PAW DFT, with a dipole correction and Gaussian smearing of 0.2 eV, extrapolated to none. r²SCAN+rVV10 relaxed the slabs at a cutoff of 570 eV with a shifted 2×2 mesh, and their energies are single points with a Γ-centred 3×3 mesh. rev-vdW-DF2 and vdW-DF2 each relaxed the lowest structure and its references again, with no search of its own (so a looser form may be lower in it) and with the slab scaled to its own lattice, at 510 eV (570 for vdW-DF2). The free adsorbate is in a box, at Γ with 0.01 eV of smearing, relaxed from a conformer that the learned potential OrbMol chose. The DFT code's cutoffs are the middle of a smooth edge, and its single points have its search for lower electronic states. The slab's runs have no spin.", "slab": "The slab was cut from the bulk crystal, with 4 atomic layers. The lowest 2 are held at the bulk's places. Its cell has 52 Ti and 52 N, and one adsorbate on one side, which is 0.86 per nm².", "search": "The learned potential PET-MAD with D3 and another learned potential proposed poses from 240 starts and 48 further moves. DFT took a few steps in 8 trials, and went on to relax 4. The search was for the whole molecule, and didn't look for its reactions, whose products may lie much lower. Starts were put in contact, so a barrier may lie between the gas and a structure here.", "known_errors": "Against 5 measured energies of small molecules on RuO₂, IrO₂ and TiN, r²SCAN+rVV10 failed our check. It missed them by 0.47 eV on average (41% of their mean), mostly binding too strongly. The other methods' errors in the energies were 31% in rev-vdW-DF2, 17% in vdW-DF2 and 36% in RPBE. None of those adsorbates had Al. Against the RPA on its own structures, on Cu, Ru, Mo and TiN, r²SCAN+rVV10 bound molecules more strongly by 0.42 eV on average (44%, in 38 cases), and atoms and radicals by 0.45 eV (12%, in 17). rev-vdW-DF2 did so by 21% and 13%. In 70 random cases, two searches that were at least as thorough as this one differed by over 0.05 eV in five (by up to 1.2 eV, or about 50%), and in a sixth only one of them found a minimum with the molecule whole. So a lower structure is missed in a few per cent or more. In 25 cases, 1.3 to 2 times the area moved the energy by 0.02 eV on average (1%), and 0.19 at most. On ten metallic faces two more held layers moved CO's and O's energies by 0.06 eV on average (2%), and by 0.13 at most. ", "notes": ["The energies count from a single molecule, but its vapour can be largely dimers or larger clusters, from which it would bind less strongly."], "adsorption_energy_eV": {"r²SCAN+rVV10": -2.58, "rev-vdW-DF2": -2.23, "vdW-DF2": -1.82}, "agreement": "The 3 functionals agree on the sign. They span 0.76 eV, or 29% of r²SCAN+rVV10's value.", "log10_of_the_desorption_rate_per_s": {"about": "Only an estimate, which takes the binding energy for the barrier. Its prefactor of 1e16 per second is assumed, and could be off by two or three powers of ten. Each 0.1 eV of error in the energy is about another, and r²SCAN+rVV10 mostly binds too strongly, so the true rate is probably higher, and may lie outside the range. A reaction may come first.", "150 °C": {"r²SCAN+rVV10": -15, "range_over_the_functionals": [-15, -6]}, "300 °C": {"r²SCAN+rVV10": -7, "range_over_the_functionals": [-7, 0]}}, "in_r²SCAN+rVV10": {"geometry": {"about": "A bond here is a distance within 0.4 Å of the sum of two covalent radii, or 0.3 Å with H.", "binding": "Its Al is bonded to 1 N of the surface; 1 of its H is bonded to 1 Ti of the surface.", "bonds_to_the_surface": {"adsorbate Al (which had bonds to 2 C and 1 H) to surface N (which had bonds to 5 Ti)": {"ang": [1.92], "bond_index_ICOBI": [0.6]}, "adsorbate H (which had bonds to 1 Al) to surface Ti (which had 5 N among its neighbours)": {"ang": [1.95], "bond_index_ICOBI": [0.23]}}, "height_of_its_lowest_Al_over_the_outermost_N_and_Ti_ang": 2.02, "its_most_changed_bonds_free_and_adsorbed_ang": {"Al–H": [[1.591, 1.676]], "Al–C": [[1.948, 1.985], [1.948, 1.984]]}, "angles_free_and_adsorbed_deg": {"at its bonded Al": [[118.6, 119.0, 122.4], [109.0, 109.2, 119.2]]}, "largest_move_in_the_slab_but_for_H_ang": {"Ti": 0.11}, "shortest_distance_to_its_periodic_images_ang": 5.64}, "parts_of_the_energy_eV": {"straining_the_slab": 0.23, "straining_the_adsorbate": 0.55, "between_its_periodic_images_without_the_slab": 0.0, "joining_the_two_in_those_shapes": -3.36}, "rVV10's_term_within_the_whole_eV": -0.4, "bader_charges_e": {"net_on_the_adsorbate's_atoms": 0.07, "at_its_closest_bonds_before_and_after": {"adsorbate Al (which had bonds to 2 C and 1 H)": [2.32, 2.4], "surface N (which had bonds to 5 Ti)": [-1.78, -2.04], "adsorbate H (which had bonds to 1 Al)": [-0.77, -0.74], "surface Ti (which had 5 N among its neighbours)": [1.84, 1.83]}}, "dipole_of_the_free_adsorbate_debye": 0.69, "work_function_clean_and_covered_eV": [2.78, 3.0], "d_band_centre_of_the_clean_site_from_the_fermi_level_eV": {"Ti": 0.83}, "structure": {"about": "In Å, from the slab's nearest atom, with z along the outward normal.", "cell_ang": [[10.77, 0.0, 0.0], [0.0, 10.77, 0.0], [0.0, 0.0, 27.0]], "adsorbate": ["Al 0.34 0.07 1.88", "H 1.98 0.40 1.80", "C 0.08 -1.73 2.68", "H 0.46 -2.62 2.17", "H -0.96 -1.94 2.92", "H 0.64 -1.72 3.63", "C -0.59 1.63 2.68", "H -1.64 1.41 2.91", "H -0.08 1.84 3.63", "H -0.59 2.60 2.17"], "nearest_atoms_of_the_slab": ["N 0.00 0.00 0.00", "Ti 2.17 0.43 -0.14", "Ti 0.42 -2.14 -0.17", "Ti -0.42 2.14 -0.17", "N 0.84 -4.15 -0.05", "N -0.83 4.15 -0.05", "N 2.51 -1.67 -0.08", "N 1.67 2.51 -0.08", "N 4.17 0.84 -0.06", "N -2.49 1.66 -0.07", "N -1.66 -2.49 -0.07", "Ti -2.14 -0.42 -0.22", "Ti -2.91 3.73 -0.21", "Ti -1.24 -4.57 -0.21", "Ti 2.92 -3.72 -0.21", "Ti 1.26 4.58 -0.21", "Ti 3.74 2.92 -0.21", "Ti 4.58 -1.25 -0.21"]}}, "as_the_other_functionals_relaxed_it": {"rev-vdW-DF2": {"lattice_longer_by_percent": 0.1, "bond_from_its_Al_to_N_ang": 1.94}, "vdW-DF2": {"lattice_longer_by_percent": 2.5, "bond_from_its_Al_to_N_ang": 1.96}}, "orbital_levels_from_the_vacuum_eV": {"about": "An empty level within 1.2 eV of the vacuum is left out.", "r²SCAN+rVV10": {"free_adsorbate": {"highest_filled": -6.74, "lowest_empty": -1.21}}}, "runs_below": "They are those on the slab with its adsorbate, and any that ran out of memory. The references' had like inputs, and are left out with their warnings. The first steps were stopped after six on purpose, which the DFT code can call a failure.", "run_times": ["relaxations with a learned potential, and not DFT (114 atoms): 32 s on one shared H100.", "search for poses with the learned potential PET-MAD-S 1.6.0 and D3 (114 atoms): 1,041 s on 16 vCPUs (AMD EPYC).", "r²SCAN+rVV10 first steps from several poses in the DFT code, 2 runs (114 atoms): 1,055 to 1,088 s each on 8 vCPUs (AMD EPYC).", "r²SCAN+rVV10 relaxation, 4 runs (114 atoms): 234 to 471 s each on 8 vCPUs (AMD EPYC).", "r²SCAN+rVV10 single point (114 atoms): 457 s on 16 vCPUs (AMD EPYC).", "run in the DFT code that needed more memory: 362 s on 8 vCPUs (AMD EPYC).", "rev-vdW-DF2 relaxation (114 atoms): 141 s on 8 vCPUs (AMD EPYC).", "rev-vdW-DF2 single point (114 atoms): 81 s on 16 vCPUs (AMD EPYC).", "vdW-DF2 relaxation (114 atoms): 260 s on 8 vCPUs (AMD EPYC).", "vdW-DF2 single point (114 atoms): 116 s on 16 vCPUs (AMD EPYC)."]}